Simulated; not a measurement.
{"formula": "Sr2NbVO6", "space_group": "I4/m", "property": "magnetic ground state among collinear orders", "method": {"name": "r²SCAN+U (U = 1 eV on V)", "program": "dft", "known_error": "On oxides and halides with a U in our tests, it told rightly whether a magnet has a net moment or is an antiferromagnet in 158 of 184, missed measured ordered moments by 0.3 μB on average, and gave an order to 10 of 11 that really have none. Its competing phases and elements may have used any of our builds. Put on one zero, their energies agreed within 0.13 meV per atom in nine of ten, but about one magnetic run in fifty ended in another state."}, "notes": ["The moments are spins alone, and a site's is that within a sphere whose radius is about 0.4 of its atom's shortest bond.", "In our tests on oxides, the gap in r²SCAN with a U missed measured ones by 0.5 eV on average, and was about as often too wide as too narrow.", "With a U, an order of the d orbitals can distort a crystal far more than it really does."], "caution": "Some of these results are doubtful; see the notes after them.", "structure": {"cell": {"a": 5.546, "c": 8.082}, "sites": [["Sr", "4d", 0, 0.5, 0.25], ["Nb", "2a", 0, 0, 0], ["V", "2b", 0, 0, 0.5], ["O", "4e", 0, 0, 0.2454], ["O", "8h", 0.2149, 0.2863, 0]], "relaxed_in": "r²SCAN+U (U = 1 eV on V)", "starting_structure": "a calculated one from the Open Quantum Materials Database"}, "values": {"magnetic_order": "antiferromagnetic", "kind_of_order_is_decided_in_this_method": true, "net_moment_μB_per_formula_unit": 0.0, "site_moments_μB": {"V": [1.44, -1.44]}, "list_of_orders": [{"order": "the ground state's order (spins opposed in 2/3 of the V–V pairs at 5.59 Å, half at 5.61 Å and all at 5.65 Å)", "energy_meV_per_magnetic_atom": -25}, {"order": "spins opposed in 2/3 of the V–V pairs at 5.59 Å, 1/4 at 5.61 Å and all at 5.65 Å", "energy_meV_per_magnetic_atom": -22}, {"order": "spins opposed in 2/3 of the V–V pairs at 5.59 Å, half at 5.61 Å and half at 5.65 Å", "energy_meV_per_magnetic_atom": -22}, {"order": "spins opposed in 2/3 of the V–V pairs at 5.59 Å, none at 5.61 Å and all at 5.65 Å", "energy_meV_per_magnetic_atom": -20}, {"order": "parallel spins", "energy_meV_per_magnetic_atom": 0}]}, "ground_state": {"method": "r²SCAN+U", "program": "dft", "energy_above_hull_meV_per_atom": 0}, "notes_on_the_results": {"notes": ["By their coarse meshes of k-points, the list's energies can be several meV off.", "The crystal's relaxation began in space group Fm-3m with 10 atoms in the primitive cell, and didn't keep that symmetry.", "Spins are parallel out to 5.55 Å, and opposed in all of the V–V pairs at 5.63 Å and in none at 7.84 Å. The spins form alternating (001) layers, 4.0 Å apart. In the usual cubic axes of the undistorted crystal, they are (100) layers.", "This is the lowest state found from nine collinear starts. The list's distances and energies, per V, are from rougher runs with fewer k-points, on the structure to which parallel spins first relaxed. With the two compared states relaxed and with the full k-points, this state lies 44 meV per V below parallel spins. The list leaves out further states, from −19.2 up.", "Parallel spins gain 5.9 meV per V by a distortion that changes the crystal's symmetry, to which an opposed order led, and the comparison allows for that.", "The electrons with a U may settle in several states, and this is the lowest that a search found in this cell. The orbitals with a U have less symmetry than the starting structure, and the atoms were free to follow. A run that starts from free atoms' orbitals, with high parallel spins, ends instead in a metal. That lies 19 meV per atom above the lowest state that a search of the orbitals finds, with both on a starting guess that a learned potential had relaxed and DFT hadn't."]}}